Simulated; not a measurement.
{"formula": "CaLa5Au6", "space_group": "Immm", "property": "relaxed structure and formation energy", "method": {"name": "r²SCAN", "program": "our DFT code", "known_error": "On alloys and other crystals with few anions or none in our tests, it missed measured formation enthalpies by 0.05 eV per atom and volumes by 1.5% on average. Its competing phases and elements may have used any of our builds. Put on one zero, their energies agreed within 0.13 meV per atom in nine of ten, but about one magnetic run in fifty ended in another state."}, "notes": ["A learned potential took the relaxation's first steps, and DFT finished it. No distortion of lower symmetry was looked for, except any that an order of spins or orbitals brings, so the crystal may be unstable against one.", "The values with spin–orbit coupling rest on a further run, with no atom moved. All the others leave it out. In our tests on six compounds, our DFT code and VASP differed by 0.01 eV per atom on average in the coupling's effect on the formation energy.", "The hull is built from a list of measured and predicted phases of these elements, in the same method. Most of those were relaxed by a learned potential and then loosely by DFT, which in a few left the potential's cell as it was.", "In our tests the cohesive energies of 22 transition metals missed by 0.4 eV per atom on average, and a compound carries its elements' errors in proportion.", "The states at the Fermi level are averaged over about 0.1 eV.", "A label such as La1 counts that element's sites, in the structure's order.", "The formation energy is relative to fcc Ca, double hcp La and fcc Au.", "Our list of phases has no other structure of this formula, so none was compared."], "values": {"formation_energy_eV_per_atom": -0.844, "energy_above_hull_meV_per_atom": 50, "cohesive_energy_eV_per_atom": 4.37, "band_gap_eV": 0.0, "states_at_fermi_level_per_eV_per_atom": 0.76, "unenhanced_sommerfeld_coefficient_mJ_per_K2_per_mol_of_atoms": 1.8, "density_g_per_cm3": 10.05, "volume_Å3_per_atom": 26.39, "magnetic_order": "none", "formation_energy_with_spin_orbit_eV_per_atom": -0.861, "band_gap_with_spin_orbit_eV": 0.0, "states_at_fermi_level_with_spin_orbit_per_eV_per_atom": 0.73, "dimensions_of_bonding": 3, "is_polar": false, "nearest_neighbours_Å": {"La–Au": 3.2, "Ca–Au": 3.28}, "neighbours": {"Ca": "8 Au (4 at 3.28 and 4 at 3.29 Å) and 6 La (4 at 3.68 and 2 at 3.74 Å)", "La1": "8 Au (4 at 3.21 and 4 at 3.25 Å), 2 Ca at 3.74 Å and 4 La at 3.78 Å", "La2": "8 Au (2 at 3.22, 4 at 3.23 and 2 at 3.24 Å) and 6 La (2 at 3.74, 2 at 3.78 and 2 at 3.81 Å)", "La3": "8 Au (2 at 3.20, 4 at 3.27 and 2 at 3.30 Å), 2 Ca at 3.68 Å and 4 La (2 at 3.74 and 2 at 3.81 Å)", "Au1": "6 La (2 at 3.20, 2 at 3.21 and 2 at 3.24 Å), 2 Ca at 3.29 Å and 1 Au at 3.61 Å", "Au2": "7 La at 3.22 to 3.30 Å and 1 Ca at 3.28 Å"}, "lowest_mixture_of_other_formulas": [{"formula": "LaAu", "space_group": "Cmcm", "share_of_atoms": 0.667, "formation_energy_eV_per_atom": -0.9, "structure_is_from": "the Materials Project"}, {"formula": "CaLaAu2", "space_group": "P2_1/m", "share_of_atoms": 0.333, "formation_energy_eV_per_atom": -0.883, "structure_is_by_analogy": true}], "energy_above_that_mixture_meV_per_atom": 50}, "structure": {"cell": {"a": 5.315, "b": 7.483, "c": 15.924}, "sites": [["Ca", "2a", 0, 0, 0], ["La", "2d", 0.5, 0, 0.5], ["La", "4i", 0, 0, 0.331], ["La", "4j", 0.5, 0, 0.1599], ["Au", "4h", 0, 0.2414, 0.5], ["Au", "8l", 0, 0.2537, 0.1679]], "relaxed_in": "r²SCAN", "before_relaxation": {"source": "a calculated one from the Alexandria database", "space_group": "Immm", "cell": {"a": 5.341, "b": 7.484, "c": 16.006}, "sites": [["Ca", "2a", 0, 0, 0], ["La", "2d", 0.5, 0, 0.5], ["La", "4i", 0, 0, 0.3313], ["La", "4j", 0.5, 0, 0.1609], ["Au", "4h", 0, 0.2418, 0.5], ["Au", "8l", 0, 0.2532, 0.1676]]}}, "notes_on_the_results": {"notes": ["No lower state came from starting with parallel or opposed spins."]}, "run_times": {"relaxation_and_ground_state": ["The learned potential PET-MAD, first guess at the structure, which DFT may not use (12 atoms): 14 s on 4 vCPUs (AMD EPYC).", "Our DFT code, r²SCAN single point, 10 runs (12 atoms): from 11 s (120 k-points, light settings) to 40 s (120 k-points, spin-polarised, light settings) on 4 vCPUs, summing to 4.3 min.", "Our DFT code, r²SCAN single point (12 atoms, 320 k-points): 32 s on 16 vCPUs (AMD EPYC).", "Our DFT code, r²SCAN relaxation, 2 runs (12 atoms, 4 steps): 10 s (135 k-points) and 21 s (320 k-points) on 16 vCPUs (AMD EPYC).", "Our DFT code, r²SCAN single point with band energies (12 atoms, 144 k-points, bands at 136 k-points): 18 s on 16 vCPUs (AMD EPYC).", "Our DFT code, r²SCAN single point with density of states (12 atoms, 72 k-points, 576-point k-mesh for the density of states): 26 s on 16 vCPUs (AMD EPYC).", "Our DFT code, r²SCAN+SOC single point with density of states (12 atoms, 72 k-points, 576-point k-mesh for the density of states): 61 s on 16 vCPUs (AMD EPYC).", "Together these used 63 vCPU-minutes."]}}